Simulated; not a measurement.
{"formula": "Sc5Ir4Cu", "space_group": "P4/mmm", "property": "plasma frequency and Fermi velocity", "method": {"name": "r²SCAN", "program": "The DFT code and BoltzTraP2 26.3.1", "known_error": "In our tests on 28 metals, its plasma frequencies missed the measured ones by 13% in the median and were mostly too high, most of all in the magnets Fe and FeSn, at 1.7 and 2.6 times the measured."}, "notes": ["BoltzTraP2 interpolated the bands from 330 irreducible k-points. The sums over the Fermi surface are at 300 K, without spin–orbit coupling. The plasma frequency is Drude's, unscreened. All electrons are taken to have one mean free path λ, which isn't calculated. Correlations that make electrons heavier are left out."], "structure": {"cell": {"a": 3.174, "c": 16.556}, "sites": [["Sc", "1a", 0, 0, 0], ["Sc", "2g", 0, 0, 0.1982], ["Sc", "2g", 0, 0, 0.397], ["Ir", "2h", 0.5, 0.5, 0.0992], ["Ir", "2h", 0.5, 0.5, 0.2991], ["Cu", "1d", 0.5, 0.5, 0.5]], "relaxed_in": "r²SCAN", "starting_structure": "a calculated one from the Alexandria database"}, "values": {"plasma_frequency_eV": 4.26, "rms_fermi_velocity_1e5_m_per_s": 6.3, "resistivity_times_mean_free_path_1e-16_ohm_m2": 18.3, "lowest_plasma_frequency_eV": 4.22, "highest_plasma_frequency_eV": 4.34, "resistivity_times_mean_free_path_along_best_axis_1e-16_ohm_m2": 15.9, "resistivity_times_mean_free_path_along_worst_axis_1e-16_ohm_m2": 19.8}, "ground_state": {"method": "r²SCAN", "program": "dft", "energy_above_hull_meV_per_atom": 6, "magnetic_order": "none"}, "notes_on_the_results": {"notes": ["The plasma frequency is 4.22 eV in the ab plane and 4.34 along c, with a root mean square of 4.26. On their own k-mesh, these sums have 0.29 states per eV and atom at the Fermi level.", "The resistivity times λ is 19.8 × 10⁻¹⁶ Ω m² in the ab plane and 15.9 along c, with a harmonic mean of 18.3."]}, "run_times": {"this_property": ["r²SCAN single point with band energies (10 atoms, 288 k-points, bands at 63 k-points): 22 s on 4 vCPUs (AMD EPYC).", "r²SCAN single point with band energies, 4 runs (10 atoms, 288 k-points): from 12 s (bands at 144 k-points) to 21 s (bands at 320 k-points) on 16 vCPUs (AMD EPYC), summing to 68 s.", "BoltzTraP2, band interpolation and Boltzmann transport, 3 runs (10 atoms, 9 bands): from 10 s (330 irreducible k-points) to 14 s (144 irreducible k-points) on 4 vCPUs, summing to 37 s.", "Together these used 22 vCPU-minutes."]}}